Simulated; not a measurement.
{"formula": "Ca5Ag4Ge", "space_group": "P4/mmm", "property": "optical response and colour of a metal", "method": {"name": "r²SCAN", "program": "dft", "known_error": "In our tests on 21 metals, its reflectance near 633 nm missed the measured one by 4 percentage points in the median, but by 19 to 28 in copper, TiN and AuAl₂, and in an earlier test by 38 in VN."}, "notes": ["The spectrum is that of independent particles, without local fields or spin–orbit coupling. The free electrons' damping isn't calculated, but taken as 0.1 eV. The transitions between bands are smeared by 0.1 eV, and their lifetimes, which would smooth peaks and dips, are left out.", "A reflectance is a flat surface's at normal incidence, and the colour is that of its mirror reflection in daylight. They and ε are means over polarisations. The film is free-standing and has that mean ε, and the sunlight is AM1.5G. The sphere is far smaller than the wavelength, and a value for a range is a mean over photon energy.", "r²SCAN puts the filled d bands of Ag too high, so any transitions from them begin too low, in a true metal by some tenths of an eV.", "The lowest plasmon is taken as the first energy at which ε₁ rises through zero with an ε₂ under 2, or under 5 if that zero is sharp. The strongest peak of energy loss can lie far higher."], "structure": {"cell": {"a": 3.653, "c": 18.546}, "sites": [["Ca", "1a", 0, 0, 0], ["Ca", "2g", 0, 0, 0.2005], ["Ca", "2g", 0, 0, 0.4049], ["Ag", "2h", 0.5, 0.5, 0.0992], ["Ag", "2h", 0.5, 0.5, 0.3006], ["Ge", "1d", 0.5, 0.5, 0.5]], "relaxed_in": "r²SCAN", "starting_structure": "a calculated one from the Alexandria database"}, "values": {"unscreened_plasma_energy_of_free_electrons_eV": 5.26, "least_unscreened_plasma_energy_over_polarisations_eV": 3.59, "polarisation_of_plasmon_and_onset": "across c", "lowest_plasmon_eV": 7.31, "interband_onset_eV": null, "reflectance_percent": {"450 nm": 49, "550 nm": 59, "633 nm": 66, "650 nm": 68}, "permittivity_at_633_nm": {"ε1": -7.5, "ε2": 6.8}, "interband_ε2": {"0.5 eV": 63, "0.75 eV": 20, "1 eV": 19, "1.25 eV": 15, "1.5 eV": 8.6, "2 eV": 6.4, "3 eV": 4.9, "5 eV": 3.7}, "plasmonic_quality_−ε1/ε2_at_633_nm": 1.1, "colour_CIELAB": {"L*": 81, "a*": 0, "b*": 8, "C*": 8}, "sunlight_absorbed_by_an_opaque_piece_percent": 29, "daylight_through_a_10_nm_film_percent": 50, "width_of_hyperbolic_range_eV": 0.0, "absorption_of_a_small_sphere_in_water_um2_per_um3": {"400 to 700 nm": 42, "700 to 1350 nm": 5.1}, "mean_interband_ε2_from_800_to_2500_nm": 20}, "ground_state": {"method": "r²SCAN", "program": "dft", "energy_above_hull_meV_per_atom": 73, "magnetic_order": "none"}, "notes_on_the_results": {"notes": ["The free electrons' plasma energy is 5.26 eV (5.9 across c and 3.6 along c). The plasmon is given for light polarised across c, where the crystal conducts best. That polarisation's ε₁ first rises through zero at 4.04 eV, but with an ε₂ of 3.2 that is too damped to count as a plasmon. With such a loss a zero counts only if its width is under a fifth of its energy, and this one's width is 1.29 eV. The lowest zero that is sharp, or has little loss, is the plasmon at 7.31 eV. By axis, the lowest plasmons are: 7.31 eV (a zero at 4.04 eV is too damped) across c and none under 8 eV (a zero at 4.18 eV is too damped) along c.", "Up to 8 eV, the mean ε₂ of the transitions between bands has a local peak of 4.1 at 4.4 eV. For light polarised across c, the ε₂ of the transitions between bands is already over 1 at 0.3 eV, the lowest energy that is looked at, so no onset is given. A clear window, in which it stays under 1 just above the plasmon, is looked for only where the plasmon lies under 5 eV.", "At 633 nm, depending on the polarisation, it reflects 67% across c and 63% along c, a contrast of 4 points.", "Between 0.5 and 5 eV, a small sphere of it in water absorbs with its most prominent peak at 3.47 eV, where its cross-section for each volume is 84 μm² per μm³ and ε is −2.9 + 3.8i for the polarisation that absorbs most. The sphere's plasmon needs ε₁ near −3.5 and a small ε₂.", "From 5.11 eV to 5.57 eV, ε₁ is negative for one polarisation and positive for another, and that is the widest of several such stretches. But to count as hyperbolic it has to be larger in size than ε₂ in both, and no such range is 0.05 eV wide. Within that stretch it comes nearest at 5.29 eV, where ε is −0.38 + 4.0i across c and 0.36 + 3.8i along c."]}, "run_times": {"this_property": ["r²SCAN single point with independent-particle optics (10 atoms, 288 k-points, 167 bands, k·p interpolation between the k-points): 2.0 min on 4 vCPUs (AMD EPYC)."]}}